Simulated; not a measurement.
{"formula": "K2Tl2MnCl6", "space_group": "C2/m", "property": "effective masses", "method": {"name": "r²SCAN+U+rVV10 without spin–orbit coupling or phonons, as the bare bands' conductivity masses, averaged over each edge's carriers at 300 K", "program": "The DFT code and BoltzTraP2 26.3.1"}, "notes": ["A carrier's mass is the harmonic mean over directions.", "The distance to the next band is the least at one k-point, among the states within 0.1 eV of the edge.", "Spin–orbit coupling on its heavy atoms can change the masses markedly.", "The moments are held in their order, which a real crystal may have lost at 300 K. Another order, even of nearly the same energy, can halve or double a heavy mass.", "These masses can depend strongly on the U, and with the same U two codes differed by a quarter in one of our tests. Real carriers in such a crystal may hop as small polarons, which are left out.", "The remaining notes are on the crystal's structure and ground state.", "In our tests on five chlorides and bromides, the gap in r²SCAN with a U was up to 1.5 eV too narrow.", "With spin–orbit coupling a gap in r²SCAN+U+rVV10 is usually too narrow, so it needn't be nearer the real one than the gap without.", "r²SCAN+U+rVV10 can choose the wrong magnetic order, or give one to a crystal that really has none."], "caution": "Some of these results are doubtful; see the notes after them.", "structure": {"cell": {"a": 7.661, "b": 12.405, "c": 7.403, "beta": 108.84}, "sites": [["K", "4g", 0, 0.342, 0], ["Tl", "4h", 0, 0.1841, 0.5], ["Mn", "2a", 0, 0, 0], ["Cl", "4i", 0.1957, 0, 0.7721], ["Cl", "8j", 0.2107, 0.1443, 0.2071]], "relaxed_in": "r²SCAN+U+rVV10 (U = 1.7 eV on Mn)", "starting_structure": "a calculated one from the Alexandria database"}, "values": {"electron_mass_mₑ": 1.7, "electron_masses_by_direction_mₑ": {"along b": 0.97, "at 12° from a": 2.0, "at 12° from the normal to the ab plane": 4.2}, "electron_density_of_states_mass_mₑ": 1.8, "effective_density_of_conduction_states_at_300_K_per_cm3": 6.2e+19, "distance_to_the_next_conduction_band_of_its_spin_eV": 0.08, "hole_mass_mₑ": 4.0, "hole_masses_by_direction_mₑ": {"along b": 2.7, "at 16° from the normal to the ab plane": 3.0, "at 16° from a": 17}, "hole_density_of_states_mass_mₑ": 4.2, "effective_density_of_valence_states_at_300_K_per_cm3": 2.2e+20, "distance_to_the_next_valence_band_of_its_spin_eV": 0.2}, "ground_state": {"method": "r²SCAN+U+rVV10", "program": "dft", "energy_above_hull_meV_per_atom": 53, "magnetic_order": "antiferromagnetic", "kind_of_order_is_decided_in_this_method": false}, "notes_on_the_results": {"notes": ["The magnetic cell is twice as large as the crystal's primitive cell. That folds the bands, so the next band can be the same one, brought from another wavevector.", "The remaining notes are on the crystal's structure and ground state.", "The magnetic order is undecided, since the lowest states are too close to rank with confidence. The spins lie 7.3 Å or more apart and hardly couple, so they would be paramagnetic at all but the lowest temperatures.", "The gap depends on the order: in r²SCAN+U+rVV10 and on the same k-points, another state, with a net moment of 5.0 μB per formula unit, has a gap that is 0.14 eV narrower."], "on_the_method": {"known_error": "We have no test on magnets or on bands as narrow as its holes', whose masses depend strongly on the functional and the U, and whose real carriers often hop as small polarons."}}, "run_times": {"this_property": ["r²SCAN+U+rVV10 single point with band energies, 5 runs (22 atoms, 60 k-points, spin-polarised): from 16 s (bands at 34 k-points) to 5.5 min (bands at 320 k-points) on 16 vCPUs, summing to 13 min.", "BoltzTraP2, band interpolation and Boltzmann transport (22 atoms, 12 bands, 366 irreducible k-points): 5 s on 4 vCPUs (AMD EPYC).", "Together these used 3.5 vCPU-hours."]}}